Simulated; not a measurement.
{"formula": "La2AgGa4Al3", "space_group": "P-4m2", "property": "relaxed structure and formation energy", "method": {"name": "r²SCAN", "program": "dft", "known_error": "On alloys and other crystals with few anions or none in our tests, it missed measured formation enthalpies by 0.05 eV per atom and volumes by 1.5% on average. Its competing phases and elements may have used any of our builds. Put on one zero, their energies agreed within 0.13 meV per atom in nine of ten, but about one magnetic run in fifty ended in another state."}, "notes": ["A learned potential took the relaxation's first steps, and DFT finished it. No distortion of lower symmetry was looked for, except any that an order of spins or orbitals brings, so the crystal may be unstable against one.", "The hull is built from a list of measured and predicted phases of these elements, in the same method. Most of those were relaxed by a learned potential and then loosely by DFT, which in a few left the potential's cell as it was.", "In our tests the cohesive energies of 22 transition metals missed by 0.4 eV per atom on average, and a compound carries its elements' errors in proportion.", "The states at the Fermi level are averaged over about 0.1 eV.", "A label such as Ga1 counts that element's sites, in the structure's order.", "The formation energy is relative to double hcp La, fcc Ag, α-Ga and fcc Al.", "Our list of phases has no other structure of this formula, so none was compared."], "structure": {"cell": {"a": 4.383, "c": 10.713}, "sites": [["La", "2g", 0, 0.5, 0.2545], ["Ag", "1a", 0, 0, 0], ["Ga", "1c", 0.5, 0.5, 0.5], ["Ga", "1d", 0, 0, 0.5], ["Ga", "2g", 0, 0.5, 0.8629], ["Al", "1b", 0.5, 0.5, 0], ["Al", "2g", 0, 0.5, 0.6305]], "relaxed_in": "r²SCAN", "before_relaxation": {"source": "a calculated one from the Alexandria database", "space_group": "P-4m2", "cell": {"a": 4.403, "c": 10.77}, "sites": [["La", "2g", 0, 0.5, 0.2545], ["Ag", "1a", 0, 0, 0], ["Ga", "1c", 0.5, 0.5, 0.5], ["Ga", "1d", 0, 0, 0.5], ["Ga", "2g", 0, 0.5, 0.8625], ["Al", "1b", 0.5, 0.5, 0], ["Al", "2g", 0, 0.5, 0.6306]]}}, "values": {"formation_energy_eV_per_atom": -0.531, "energy_above_hull_meV_per_atom": 30, "cohesive_energy_eV_per_atom": 3.82, "band_gap_eV": 0.0, "states_at_fermi_level_per_eV_per_atom": 0.23, "unenhanced_sommerfeld_coefficient_mJ_per_K2_per_mol_of_atoms": 0.55, "density_g_per_cm3": 6.01, "volume_Å3_per_atom": 20.58, "magnetic_order": "none", "dimensions_of_bonding": 3, "is_polar": false, "nearest_neighbours_Å": {"Ga–Al": 2.49, "Ag–Ga": 2.64, "La–Al": 3.34}, "neighbours": {"La": "6 Al (4 at 3.34 and 2 at 3.50 Å), 8 Ga (4 at 3.34 and 4 at 3.42 Å) and 2 Ag at 3.50 Å", "Ag": "4 Ga at 2.64 Å, 4 Al at 3.10 Å and 4 La at 3.50 Å [distorted cuboctahedron]", "Ga1 and Ga2": "4 Al at 2.60 Å, 4 Ga at 3.10 Å and 4 La at 3.42 Å [distorted cuboctahedron]", "Ga3": "3 Al (1 at 2.49 and 2 at 2.64 Å), 2 Ag at 2.64 Å and 4 La at 3.34 Å", "Al1": "4 Ga at 2.64 Å, 4 Ag at 3.10 Å and 4 La at 3.50 Å [distorted cuboctahedron]", "Al2": "5 Ga (1 at 2.49 and 4 at 2.60 Å) and 4 La at 3.34 Å"}, "lowest_mixture_of_other_formulas": [{"formula": "LaGa2Al2", "space_group": "I4/mmm", "share_of_atoms": 0.5, "formation_energy_eV_per_atom": -0.551, "structure_is_from": "the Materials Project"}, {"formula": "LaAgGa2Al", "space_group": "I-4m2", "share_of_atoms": 0.5, "formation_energy_eV_per_atom": -0.57, "structure_is_from": "Alexandria"}], "energy_above_that_mixture_meV_per_atom": 30}, "notes_on_the_results": {"notes": ["No lower state came from starting with parallel spins.", "Its electrons could fill whole bands, but these overlap the next by at least 0.70 eV."]}, "run_times": {"relaxation_and_ground_state": ["The learned potential PET-MAD, first guess at the structure, which DFT may not use (10 atoms): 11 s on 4 vCPUs (Intel Xeon).", "r²SCAN single point, 5 runs (10 atoms): from 9 s (192 k-points, light settings) to 19 s (432 k-points) on 4 vCPUs (AMD EPYC), summing to 80 s.", "r²SCAN relaxation (10 atoms, 196 k-points, 5 steps): 10 s on 16 vCPUs (AMD EPYC).", "r²SCAN single point with band energies (10 atoms, 256 k-points, bands at 121 k-points): 13 s on 16 vCPUs (AMD EPYC).", "Together these used 12 vCPU-minutes."]}}